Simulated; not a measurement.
{"formula": "NiSb3(PO4)6", "space_group": "R3", "property": "band gap", "method": {"name": "HSE06, without phonons or spin–orbit coupling, but for the values that name the coupling", "program": "dft", "known_error": "In our tests on 44 magnetic insulators of 3d metals, HSE06 missed the measured gap, mostly an edge of absorption, by 0.7 eV on average, and was usually too wide."}, "notes": ["The least direct gap is taken within one spin.", "HSE06's band edges were sought on its k-mesh, at points where the ground state's bands lie at or near their edges, and where its own levels pointed to a narrower gap. So a place that symmetry doesn't fix is usually taken from those bands, and is only rough.", "That is with the moments along c, and is only an estimate, since a magnet's band edges may be other states in the two methods.", "Coordinates of k are in the reciprocal axes of the conventional cell.", "The remaining notes are on the crystal's structure and ground state.", "r²SCAN+U can choose the wrong magnetic order, or give one to a crystal that really has none."], "caution": "The crystal's structure or ground state is in some doubt; see the notes after the results.", "structure": {"cell": {"a": 8.273, "c": 22.217}, "sites": [["Ni", "3a", 0, 0, -0.0009], ["Sb", "3a", 0, 0, 0.2092], ["Sb", "3a", 0, 0, 0.4945], ["Sb", "3a", 0, 0, 0.7034], ["P", "9b", 0.0025, 0.7127, 0.6033], ["P", "9b", 0.004, 0.2848, 0.0994], ["O", "9b", 0.0001, 0.8028, 0.5426], ["O", "9b", 0.0334, 0.2027, 0.4418], ["O", "9b", 0.0835, 0.2213, 0.7537], ["O", "9b", 0.0855, 0.2201, 0.0515], ["O", "9b", 0.1429, 0.4612, 0.8279], ["O", "9b", 0.1647, 0.6969, 0.9301], ["O", "9b", 0.1968, 0.7565, 0.6176], ["O", "9b", 0.1976, 0.7532, 0.319]], "relaxed_in": "r²SCAN+U (U = 2.4 eV on Ni)", "starting_structure": "a calculated one from the Alexandria database"}, "values": {"band_gap_eV": 2.48, "gap_type": "indirect, but nearly direct", "valence_top_at": "near k = (0, 0, 0.53)", "conduction_bottom_at": "zone-boundary point k = (0, 0, 1.5)", "least_direct_gap_eV": 2.5, "least_direct_gap_at": "near k = (0, 0, 0.53)", "band_gap_with_spin_orbit_eV": 2.47, "sizes_of_the_largest_moments_within_atomic_spheres_μB": {"Ni": 2.26}}, "ground_state": {"method": "r²SCAN+U", "program": "dft", "energy_above_hull_meV_per_atom": 13, "band_gap_eV": 1.05, "band_gap_with_spin_orbit_eV": 1.04, "magnetic_order": "ferromagnetic", "kind_of_order_is_decided_in_this_method": false}, "notes_on_the_results": {"notes": ["At their nearest, the two edges' k-points lie 0.27 Å⁻¹ apart.", "Both edges belong to the minority spin.", "The gap with spin–orbit coupling is HSE06's, less the 0.01 eV that the coupling takes from the gap in r²SCAN+U on this structure.", "The remaining notes are on the crystal's structure and ground state.", "The magnetic order is undecided, since the lowest states are too close to rank with confidence. The spins lie 8.3 Å or more apart and hardly couple, so they would be paramagnetic at all but the lowest temperatures."]}, "run_times": {"this_property": ["HSE06 single point with band energies (34 atoms, 16 k-points, bands at 4 k-points, spin-polarised): 2.9 min on 16 vCPUs (AMD EPYC)."]}}